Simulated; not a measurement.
{"fragment": "Ru(C2H5)Cl3", "formula": "RuC2H5Cl3", "face": "RuAl(110)", "about": "Part of a network of reactions for the thermal atomic layer deposition of RuAl on itself. The slab was cut from the crystal at rev-vdW-DF2's lattice (a = 2.993 Å), and is 6.3 Å thick, with its lowest 50% of atoms held and Al and Ru outermost. In rev-vdW-DF2 its surface energy is 42% above that of the lowest face that was tried, (100), at chemical potentials midway between those of the film's equilibria with its two neighbouring solids. In rev-vdW-DF2's tests of this slab with Cl, CO and an adatom, a finer k-mesh than the energies' moved an energy of adsorption by up to 0.007 eV (0.4%), a wider cell (where the site was the same) by 0.01 eV (0.6%), and more held layers by 0.05 eV (2.7%), where the percentages are of those energies' mean size. The clean slab has no moment in rev-vdW-DF2, but r²SCAN+rVV10 has a magnetic state that is 1 meV an atom lower, which isn't used.", "method": "Plane-wave PAW DFT. rev-vdW-DF2 made the structures and vibrations, from starts that learned potentials proposed, and r²SCAN+rVV10, optB88-vdW and RPBE are single points on those structures. optB88-vdW is close kin to rev-vdW-DF2, so their agreement shows little, and RPBE has no dispersion, so it binds large fragments too weakly. A star marks what is adsorbed. Each fragment is alone in its cell on a clean face, where a film that grows is crowded and rough. Energies are electronic, with no zero-point energy unless they say so. The slab is Al32Ru32, with its lowest 32 atoms held, in a cell of 1.01 nm² by 25 Å, with a dipole correction. Its k-mesh is 2×2 shifted for structures and 3×3 for energies, which are extrapolated from a Gaussian smearing of 0.2 eV. Each energy had a search for lower electronic states. rev-vdW-DF2's also tested for a magnet, and the other methods have spin only where it found one. Free molecules and solids were relaxed in rev-vdW-DF2 too, in cells and meshes of their own, and each method has one cutoff for them and the slab. Atoms count as bonded within 1.22 times the sum of their covalent radii plus 0.1 Å, and hollows of different stacking aren't told apart. Wavenumbers are with the slab held still, so by the reduced mass the stretch of a bond to one of its atoms is too low, by up to about half where that atom is much the lighter.", "search": "The learned potential PET-MAD relaxed 112 starts, which were made by docking it at random sites. It then tried 96 changes to the lowest. Another learned potential relaxed 144 more starts. DFT relaxed 5 of the proposed structures.", "known_errors": ["Against 9 binding energies of H, O and small molecules on Ru, Rh and Ir, derived from measurements, the mean absolute error was 0.33 eV (29% of the mean size) in rev-vdW-DF2, 0.49 (43%) in r²SCAN+rVV10, 0.33 (29%) in optB88-vdW and 0.29 (25%) in RPBE. In rev-vdW-DF2, all of them were too strong. RPBE's error is mostly that of NH₃ and two alkanes, which it binds too weakly or not at all. In rev-vdW-DF2, 7 differences between them of over 0.2 eV (0.61 on average) were 25% off, and 100% had the right sign. So rev-vdW-DF2 missed our pass mark (0.2 eV and 25%, with differences under 50% off and 85% right in sign). Trends between faces are barely tested. No measured case had a halogen, a precursor or a large ligand, or was on Mo or a compound.", "In all 26 whole reactions that were checked against tabulated enthalpies (of metal halides, carbonyls and RuO₄), all four methods put the way from the gaseous precursor to the film too far uphill, by a mean 1.6 to 1.9 eV a molecule (47% to 57% of the mean size). Their spread doesn't show this error, and how it's shared among the steps is unknown.", "A random 75 early fragments were searched again, about three times as hard and from another seed. In rev-vdW-DF2 that found a state over 0.1 eV lower (3% of a mean formation energy) in 6 of them, by at most 0.8 eV. The larger ones among them had had about 50 to 65 starts on PET-MAD, where later ones have 112."], "first_starts_that_became_something_else_on_PET-MAD": {"Ru(C2H5)Cl2* + Cl*": 7, "Ru(C2H5)Cl* + 2 Cl*": 1, "Ru(CH3CH)Cl2* + Cl* + H*": 1}, "formation_energy_eV": {"reaction": "Ru(solid) + 2 CH4(g) + 3 HCl(g) → Ru(C2H5)Cl3* + 3 H2(g)", "rev-vdW-DF2": -1.82, "r²SCAN+rVV10": -2.16, "optB88-vdW": -1.99, "RPBE": 0.22, "range": "2.38 eV, 154% of their mean size (0.34 eV without RPBE)", "signs": "differ, but only by RPBE's"}, "in_rev-vdW-DF2": {"bonded": "Ru to 1 Al and 2 Ru; C to 1 Ru; H to 1 Ru; Cl to 1 Ru (×3)", "bonds_to_the_slab_Å": {"Ru1–Al(s)": [2.32], "Ru1–Ru(s)": [2.81, 3.03], "C2–Ru(s)": [2.33], "H4–Ru(s)": [1.75], "Cl9–Ru(s)": [2.43], "Cl10–Ru(s)": [2.41], "Cl11–Ru(s)": [2.37]}, "own_bonds_Å": {"Ru1–C2": 2.09, "C2–H4": 1.23, "C2–C5": 1.52, "Ru1–Cl9": 2.38, "Ru1–Cl10": 2.48, "Ru1–Cl11": 2.36}, "bader_charge_e": -1.41, "bader_charges_e": {"Ru1": 0.2, "C2": -0.23, "C5": 0.03, "Cl9": -0.47, "Cl10": -0.48, "Cl11": -0.44}, "work_function_eV": {"clean": 4.91, "with_it": 4.97}, "d_band_centre_of_the_bonded_atoms_when_clean_eV": -0.83, "largest_move_of_a_slab_atom_Å": 0.31, "wavenumbers_cm-1": "45 56 65 112 134 152 168 190 203 215 226 230 236 256 284 294 317 483 575 942 988 994 1080 1246 1350 1417 1424 1637 1684 2912 2924 2974 3001", "poses_and_their_eV_above_it_on_the_structures_mesh": [["Ru to 1 Al and 2 Ru; C to 1 Ru; H to 1 Ru; Cl to 1 Ru (×3)", 0.0], ["Ru to 1 Al and 2 Ru; C to 1 Ru; H to 1 Ru; Cl to 1 Ru (×3)", 0.04], ["Ru to 2 Al and 2 Ru; C to 1 Ru; H to 1 Ru; Cl to 2 Ru; Cl to 1 Ru; Cl to 1 Al and 2 Ru", 0.18], ["Ru to 2 Al and 2 Ru; Cl to 1 Ru (×2); Cl to 2 Al and 1 Ru", 0.36]], "structure_Å": "Ru1 0.00 0.00 1.98; C2 2.01 0.16 2.51; H3 2.19 -0.76 3.09; H4 2.97 -0.01 1.75; C5 2.47 1.37 3.33; H6 3.53 1.25 3.63; H7 1.87 1.45 4.25; H8 2.38 2.32 2.78; Cl9 -0.47 2.30 2.42; Cl10 -2.41 -0.32 2.43; Cl11 0.23 -2.28 2.52; Al(s) -0.41 0.04 -0.31; Ru(s) 2.17 0.11 0.19; Ru(s) 0.43 -2.39 0.16; Ru(s) -1.19 2.51 0.11; Ru(s) -2.99 0.00 0.12"}, "run_times": ["a search for a fragment's poses with the learned potential PET-MAD (75 atoms): 973 s on 16 vCPUs (Intel Xeon).", "relaxations with a learned potential, and not DFT (75 atoms): 19 s on one shared H100.", "rev-vdW-DF2 relaxation of a slab, 6 runs (64 to 75 atoms): 22 to 576 s each on 16 vCPUs (AMD EPYC, Intel Xeon).", "rev-vdW-DF2 single point on a slab, with a search for lower electronic states, 3 runs (64 to 75 atoms): 15 to 615 s each on 16 vCPUs (AMD EPYC, Intel Xeon).", "r²SCAN+rVV10 single point on a slab, with a search for lower electronic states, 2 runs (64 to 75 atoms): 202 to 488 s each on 16 vCPUs (Intel Xeon).", "optB88-vdW single point on a slab, with a search for lower electronic states, 2 runs (64 to 75 atoms): 29 to 72 s each on 16 vCPUs (AMD EPYC).", "RPBE single point on a slab, with a search for lower electronic states, 2 runs (64 to 75 atoms): 24 to 51 s each on 16 vCPUs (AMD EPYC).", "rev-vdW-DF2 force constants of an adsorbate by finite differences in the DFT code, 2 runs (75 atoms): 397 to 937 s each on 16 vCPUs (AMD EPYC, Intel Xeon)."]}